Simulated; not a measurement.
{"formula": "C10H20O2", "space_group": "P2_1", "property": "band gap", "method": {"name": "HSE06, without phonons or spin–orbit coupling, but for the values that name the coupling", "program": "dft", "known_error": "In our tests on crystals of molecules or rare-gas atoms, HSE06's gap was 2 to 4.6 eV narrower than our G₀W₀'s and 3.8 narrower than one measured band gap, though 0.3 above one edge of absorption."}, "notes": ["HSE06's band edges were sought on its k-mesh, at points where the ground state's bands lie at or near their edges, and where its own levels pointed to a narrower gap. So a place that symmetry doesn't fix is usually taken from those bands, and is only rough.", "Coordinates of k are in the reciprocal axes of the conventional cell."], "structure": {"cell": {"a": 9.061, "b": 6.037, "c": 9.828, "beta": 114.44}, "sites": [["C", "2a", 0.0145, 0, 0.1498], ["C", "2a", 0.1856, 0.0778, 0.2447], ["C", "2a", 0.1852, 0.8217, 0.5853], ["C", "2a", 0.1956, 0.3028, 0.3201], ["C", "2a", 0.2454, 0.1521, 0.7506], ["C", "2a", 0.2926, 0.1143, 0.1604], ["C", "2a", 0.3164, 0.9861, 0.6772], ["C", "2a", 0.3716, 0.3804, 0.3656], ["C", "2a", 0.4403, 0.2365, 0.274], ["C", "2a", 0.4673, 0.8741, 0.7943], ["H", "2a", 0.0147, 0.8377, 0.1009], ["H", "2a", 0.0484, 0.6161, 0.9414], ["H", "2a", 0.0578, 0.4859, 0.7852], ["H", "2a", 0.08, 0.9103, 0.5049], ["H", "2a", 0.1108, 0.4172, 0.2381], ["H", "2a", 0.1393, 0.2313, 0.6643], ["H", "2a", 0.1444, 0.7246, 0.6572], ["H", "2a", 0.161, 0.2949, 0.4142], ["H", "2a", 0.2049, 0.0652, 0.8271], ["H", "2a", 0.2264, 0.7068, 0.5225], ["H", "2a", 0.2287, 0.2213, 0.0634], ["H", "2a", 0.2458, 0.9543, 0.3326], ["H", "2a", 0.3247, 0.9611, 0.1197], ["H", "2a", 0.3555, 0.08, 0.6024], ["H", "2a", 0.3761, 0.5567, 0.3413], ["H", "2a", 0.384, 0.6026, 0.8546], ["H", "2a", 0.4333, 0.2714, 0.9263], ["H", "2a", 0.4445, 0.3597, 0.4854], ["H", "2a", 0.4502, 0.5041, 0.1378], ["H", "2a", 0.4771, 0.6121, 0.6525], ["O", "2a", 0.3564, 0.3232, 0.8268], ["O", "2a", 0.4252, 0.749, 0.897]], "relaxed_in": "r²SCAN+rVV10", "starting_structure": "a measured one from the Crystallography Open Database"}, "values": {"band_gap_eV": 7.21, "gap_type": "indirect", "valence_top_at": "near k = (0.5, 0.4, 0)", "conduction_bottom_at": "Γ", "least_direct_gap_eV": 7.25, "least_direct_gap_at": "Γ", "band_gap_with_spin_orbit_eV": 7.21}, "ground_state": {"method": "r²SCAN+rVV10", "program": "dft", "energy_above_hull_meV_per_atom": 84, "band_gap_eV": 6.01, "magnetic_order": "none"}, "notes_on_the_results": {"notes": ["Spin–orbit coupling doesn't change the gap in r²SCAN on this structure, and so is taken not to change HSE06's.", "The remaining notes are on the crystal's structure and ground state.", "Its volume ends 6% smaller than in the measured structure from which it began. The calculation leaves out thermal and zero-point expansion."]}, "run_times": {"this_property": ["HSE06 single point with band energies (64 atoms, 12 k-points, bands at 5 k-points): 38 s on 16 vCPUs (AMD EPYC).", "r²SCAN single point, 2 runs (64 atoms): 9 s (24 k-points) and 19 s (80 k-points) on 16 vCPUs (AMD EPYC).", "r²SCAN single point with band energies, 2 runs (64 atoms, 24 k-points): 16 s (bands at 22 k-points) and 24 s (bands at 62 k-points) on 16 vCPUs (AMD EPYC).", "r²SCAN+SOC single point with band energies (64 atoms, 24 k-points, with a search for the band edges over many further k-points): 87 s on 16 vCPUs (AMD EPYC).", "Together these used 51 vCPU-minutes.", "Of these, the runs added for a study of the band edges with spin–orbit coupling (methods run: r²SCAN, r²SCAN+SOC) used 41 vCPU-minutes.", "A calculation may also rest on runs that weren't added for it."]}}